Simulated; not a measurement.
{"series": "Ions by the loss of X from AlPhX, in the gas", "what_changes": "the ligand X", "about": "These values are gathered from the members' own records, and the series may have further members that aren't given here. A pair of members is compared in the methods that have both. The methods disagree on it if two put it in opposite orders, each by more than any stated margin, and it's otherwise too close to tell if one is within that margin. Signs are counted likewise. A percentage is null where the mean size is within the margin. Agreement between methods doesn't show that they're right.", "quantities": [{"quantity": "the threshold at 0 K of dissociative attachment, with the electron on what is lost, in eV", "methods_and_checks": ["A threshold is the least energy that an electron has to bring for the parts at rest, with no barrier or resonance calculated, and a negative one means that the step gives out energy. Single points in PySCF, in a triple-zeta basis with diffuse functions (quadruple zeta for CCSD(T)), on ωB97X-D3(BJ) structures, with a shared spin–orbit shift and, unless the value is vertical, zero-point energy. A member may never have been made. Each ion has the lowest form that any start reached. Other isomers weren't searched for, and may lie lower. Thresholds of attachment aren't checked against measurements."], "members": [{"member": "e⁻ + AlHPh → AlPh + H⁻ (X = H)", "ωB97M-V": 1.07, "PBE0-D3(BJ)": 1.42, "r²SCAN-D4": 1.54, "B2GP-PLYP-D3(BJ)": 1.42, "CCSD(T)": 1.23}, {"member": "e⁻ + AlMePh → AlPh + CH3⁻ (X = Me)", "ωB97M-V": 1.72, "PBE0-D3(BJ)": 2.05, "r²SCAN-D4": 2.15, "B2GP-PLYP-D3(BJ)": 1.89, "CCSD(T)": 1.79}, {"member": "e⁻ + AlPhCl → AlPh + Cl⁻ (X = Cl)", "ωB97M-V": -0.1, "PBE0-D3(BJ)": 0.2, "r²SCAN-D4": 0.37, "B2GP-PLYP-D3(BJ)": 0.09, "CCSD(T)": 0.03}], "agreement": {"margin": 0.05, "all methods": {"on_each_member's_sign": {"agree": 2, "disagree": 1}, "on_each_pair's_order": {"agree": 3, "disagree": 0}}, "PBE0-D3(BJ) against ωB97M-V": {"on_each_member's_sign": {"agree": 2, "disagree": 1}, "on_each_pair's_order": {"agree": 3, "disagree": 0}, "mean_difference": 0.327, "mean_absolute_difference_as_percent_of_the_mean_size": 33.9, "mean_absolute_difference_in_changes_between_members_as_percent_of_their_mean_size": 2.7}, "r²SCAN-D4 against ωB97M-V": {"on_each_member's_sign": {"agree": 2, "disagree": 1}, "on_each_pair's_order": {"agree": 3, "disagree": 0}, "mean_difference": 0.457, "mean_absolute_difference_as_percent_of_the_mean_size": 47.4, "mean_absolute_difference_in_changes_between_members_as_percent_of_their_mean_size": 2.2}, "B2GP-PLYP-D3(BJ) against ωB97M-V": {"on_each_member's_sign": {"agree": 2, "disagree": 1}, "on_each_pair's_order": {"agree": 3, "disagree": 0}, "mean_difference": 0.237, "mean_absolute_difference_as_percent_of_the_mean_size": 24.6, "mean_absolute_difference_in_changes_between_members_as_percent_of_their_mean_size": 9.9}, "CCSD(T) against ωB97M-V": {"on_each_member's_sign": {"agree": 2, "disagree": 0, "too_close_to_tell": 1}, "on_each_pair's_order": {"agree": 3, "disagree": 0}, "mean_difference": 0.12, "mean_absolute_difference_as_percent_of_the_mean_size": 12.5, "mean_absolute_difference_in_changes_between_members_as_percent_of_their_mean_size": 4.9}}}, {"quantity": "the threshold at 0 K of dissociative ionisation, in eV", "methods_and_checks": ["A threshold is the least energy that an electron has to bring for the parts at rest, with no barrier or resonance calculated, and a negative one means that the step gives out energy. Single points in PySCF, in a triple-zeta basis with diffuse functions (quadruple zeta for CCSD(T)), on ωB97X-D3(BJ) structures, with a shared spin–orbit shift and, unless the value is vertical, zero-point energy. A member may never have been made. Each ion has the lowest form that any start reached. Other isomers weren't searched for, and may lie lower. The check that follows covers only the members that are marked as within it. On 16 measured thresholds of dissociative ionisation (of halomethanes, three hydrides and three carbonyls), ωB97M-V is off by a mean of 0.25 eV (2.1%), which passes the limit of 3% that was set beforehand, as do its trends."], "members": [{"member": "e⁻ + AlHPh → AlPh⁺ + H + 2 e⁻ (X = H)", "ωB97M-V": 9.4, "PBE0-D3(BJ)": 9.43, "r²SCAN-D4": 9.53, "B2GP-PLYP-D3(BJ)": 9.42, "CCSD(T)": 9.64}, {"member": "e⁻ + AlMePh → AlPh⁺ + CH3 + 2 e⁻ (X = Me)", "ωB97M-V": 9.34, "PBE0-D3(BJ)": 9.4, "r²SCAN-D4": 9.33, "B2GP-PLYP-D3(BJ)": 9.34, "CCSD(T)": 9.53}, {"member": "e⁻ + AlPhCl → AlPh⁺ + Cl + 2 e⁻ (X = Cl)", "ωB97M-V": 11.06, "PBE0-D3(BJ)": 11.14, "r²SCAN-D4": 11.26, "B2GP-PLYP-D3(BJ)": 11.09, "CCSD(T)": 11.24}], "agreement": {"margin": 0.05, "all methods": {"on_each_member's_sign": {"agree": 3, "disagree": 0}, "on_each_pair's_order": {"agree": 2, "disagree": 0, "too_close_to_tell": 1}}, "PBE0-D3(BJ) against ωB97M-V": {"on_each_member's_sign": {"agree": 3, "disagree": 0}, "on_each_pair's_order": {"agree": 2, "disagree": 0, "too_close_to_tell": 1}, "mean_difference": 0.0567, "mean_absolute_difference_as_percent_of_the_mean_size": 0.6, "mean_absolute_difference_in_changes_between_members_as_percent_of_their_mean_size": 2.9}, "r²SCAN-D4 against ωB97M-V": {"on_each_member's_sign": {"agree": 3, "disagree": 0}, "on_each_pair's_order": {"agree": 3, "disagree": 0}, "mean_difference": 0.107, "mean_absolute_difference_as_percent_of_the_mean_size": 1.1, "mean_absolute_difference_in_changes_between_members_as_percent_of_their_mean_size": 12.2}, "B2GP-PLYP-D3(BJ) against ωB97M-V": {"on_each_member's_sign": {"agree": 3, "disagree": 0}, "on_each_pair's_order": {"agree": 3, "disagree": 0}, "mean_difference": 0.0167, "mean_absolute_difference_as_percent_of_the_mean_size": 0.2, "mean_absolute_difference_in_changes_between_members_as_percent_of_their_mean_size": 1.7}, "CCSD(T) against ωB97M-V": {"on_each_member's_sign": {"agree": 3, "disagree": 0}, "on_each_pair's_order": {"agree": 3, "disagree": 0}, "mean_difference": 0.203, "mean_absolute_difference_as_percent_of_the_mean_size": 2.0, "mean_absolute_difference_in_changes_between_members_as_percent_of_their_mean_size": 3.5}}}, {"quantity": "the threshold at 0 K of dissociative attachment, with the electron on what remains, in eV", "methods_and_checks": ["A threshold is the least energy that an electron has to bring for the parts at rest, with no barrier or resonance calculated, and a negative one means that the step gives out energy. Single points in PySCF, in a triple-zeta basis with diffuse functions (quadruple zeta for CCSD(T)), on ωB97X-D3(BJ) structures, with a shared spin–orbit shift and, unless the value is vertical, zero-point energy. A member may never have been made. Each ion has the lowest form that any start reached. Other isomers weren't searched for, and may lie lower. Thresholds of attachment aren't checked against measurements."], "members": [{"member": "e⁻ + AlHPh → AlPh⁻ + H (X = H)", "ωB97M-V": 1.7, "PBE0-D3(BJ)": 1.59, "r²SCAN-D4": 1.66, "B2GP-PLYP-D3(BJ)": 1.73, "CCSD(T)": 1.66}, {"member": "e⁻ + AlMePh → AlPh⁻ + CH3 (X = Me)", "ωB97M-V": 1.63, "PBE0-D3(BJ)": 1.56, "r²SCAN-D4": 1.46, "B2GP-PLYP-D3(BJ)": 1.64, "CCSD(T)": 1.56}, {"member": "e⁻ + AlPhCl → AlPh⁻ + Cl (X = Cl)", "ωB97M-V": 3.35, "PBE0-D3(BJ)": 3.3, "r²SCAN-D4": 3.39, "B2GP-PLYP-D3(BJ)": 3.4, "CCSD(T)": 3.27}], "agreement": {"margin": 0.05, "all methods": {"on_each_member's_sign": {"agree": 3, "disagree": 0}, "on_each_pair's_order": {"agree": 2, "disagree": 0, "too_close_to_tell": 1}}, "PBE0-D3(BJ) against ωB97M-V": {"on_each_member's_sign": {"agree": 3, "disagree": 0}, "on_each_pair's_order": {"agree": 2, "disagree": 0, "too_close_to_tell": 1}, "mean_difference": -0.0767, "mean_absolute_difference_as_percent_of_the_mean_size": 3.4, "mean_absolute_difference_in_changes_between_members_as_percent_of_their_mean_size": 3.5}, "r²SCAN-D4 against ωB97M-V": {"on_each_member's_sign": {"agree": 3, "disagree": 0}, "on_each_pair's_order": {"agree": 3, "disagree": 0}, "mean_difference": -0.0567, "mean_absolute_difference_as_percent_of_the_mean_size": 3.7, "mean_absolute_difference_in_changes_between_members_as_percent_of_their_mean_size": 12.2}, "B2GP-PLYP-D3(BJ) against ωB97M-V": {"on_each_member's_sign": {"agree": 3, "disagree": 0}, "on_each_pair's_order": {"agree": 3, "disagree": 0}, "mean_difference": 0.03, "mean_absolute_difference_as_percent_of_the_mean_size": 1.3, "mean_absolute_difference_in_changes_between_members_as_percent_of_their_mean_size": 2.3}, "CCSD(T) against ωB97M-V": {"on_each_member's_sign": {"agree": 3, "disagree": 0}, "on_each_pair's_order": {"agree": 3, "disagree": 0}, "mean_difference": -0.0633, "mean_absolute_difference_as_percent_of_the_mean_size": 2.8, "mean_absolute_difference_in_changes_between_members_as_percent_of_their_mean_size": 2.3}}}]}